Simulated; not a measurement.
{"step": "CNC(CH3)NC* + O* → CNC(CH2)NC* + OH*", "face": "Ru(0001)", "about": "Part of a network of reactions for the thermal atomic layer deposition of Ru on itself. The slab was cut from the crystal at rev-vdW-DF2's lattice (a = 2.711, c = 4.276 Å), and is 6.4 Å thick, with its lowest 50% of atoms held. In rev-vdW-DF2's tests of this slab with Cl, CO and an adatom, a finer k-mesh than the energies' moved an energy of adsorption by up to 0.01 eV (0.5%), a wider cell (where the site was the same) by 0.01 eV (0.6%), and more held layers by 0.07 eV (3.3%), where the percentages are of those energies' mean size.", "method": "Plane-wave PAW DFT in our DFT code. rev-vdW-DF2 made the structures and vibrations, from starts that learned potentials proposed, and r²SCAN+rVV10, optB88-vdW and RPBE are single points on those structures. optB88-vdW is close kin to rev-vdW-DF2, so their agreement shows little, and RPBE has no dispersion, so it binds large fragments too weakly. A star marks what is adsorbed. Each fragment is alone in its cell on a clean face, where a film that grows is crowded and rough. Energies are electronic, with no zero-point energy unless they say so. The slab is Ru64, with its lowest 32 atoms held, in a cell of 1.02 nm² by 25 Å, with a dipole correction. Its k-mesh is 2×2 shifted for structures and 3×3 shifted for energies, which are extrapolated from a Gaussian smearing of 0.2 eV. Each energy had a search for lower electronic states. rev-vdW-DF2's also tested for a magnet, and the other methods have spin only where it found one. Wavenumbers are with the slab held still, so by the reduced mass the stretch of a bond to one of its atoms is too low, by up to about half where that atom is much the lighter. Reactants and products are each at their lowest found, and apart, from runs that aren't among those timed here. Atoms count as bonded within 1.22 times the sum of their covalent radii plus 0.1 Å, and hollows of different stacking aren't told apart.", "search": "The learned potential PET-MAD began 18 scans and 40 guesses with the bonds half made, and refined the lowest, which it also tried at 24 other places. Another learned potential climbed from 32 copies of the lowest tops. DFT tried 3 of the lowest paths, and a lower one may exist. Moves between sites and conformers are taken to be faster than the step. One calculator jumped between all these structures, which is the likely cause of any warning on its trajectory's energy.", "known_errors": ["Against 15 barriers of small molecules on Ru, Rh, Ir and NiAl, derived from measurements (three are those of functionals that match molecular beams, one of them RPBE), the mean absolute error was 0.41 eV (46% of the mean size) in rev-vdW-DF2, 0.50 (55%) in r²SCAN+rVV10, 0.35 (39%) in optB88-vdW and 0.16 (18%) in RPBE. On average rev-vdW-DF2 put the 7 from the gas 0.56 eV (77%) too low, the 5 splittings on the surface 0.29 eV (31%) too low and the 3 recombinations 0.28 eV (22%) too high. In rev-vdW-DF2, 29 differences between them of over 0.2 eV (0.87 on average) were 58% off, and 86% had the right sign. So rev-vdW-DF2 missed our pass mark (0.2 eV and 25%, with differences under 50% off and 85% right in sign). RPBE met it. Trends between faces are barely tested. No measured case had a halogen, a precursor or a large ligand, or was on Mo or a silicide.", "A random 162 steps were searched again on PET-MAD alone, about three times as hard and from another seed. In rev-vdW-DF2 its top was over 0.1 eV lower (about 14% of a typical barrier) in 24, and that much higher in 11. Only 10 of the lower ones were converged saddles that lead to the products, and those were at most 0.5 eV lower.", "As a test of the program alone, VASP made r²SCAN+rVV10 single points on the same structures for 1099 steps of smaller fragments without spin. Its barriers differed from our DFT code's by a mean 0.004 eV (0.6% of their mean size), and by at most 0.03."], "outcome": "The top is a saddle that was converged on DFT's forces, with a negative curvature along its mode. DFT relaxations from its two sides gave the structures before and after it. Those could stop at 0.05 eV/Å, so either may be a shelf and no true minimum.", "top_above_the_reactants_eV": {"rev-vdW-DF2": 1.43, "r²SCAN+rVV10": 1.42, "optB88-vdW": 1.53, "RPBE": 1.85, "range": "0.43 eV, 28% of their mean size (0.11 eV without RPBE)"}, "reaction_energy_eV": {"rev-vdW-DF2": 0.78, "r²SCAN+rVV10": 0.64, "optB88-vdW": 0.94, "RPBE": 1.36, "range": "0.72 eV, 77% of their mean size (0.30 eV without RPBE)", "signs": "agree"}, "rates": {"about": "By transition-state theory, at kT/h over the highest in free energy of the top and the two sides, with no tunnelling, diffusion or count of equivalent paths. Where two fragments meet, a constant is per site, and is to be multiplied by both coverages. The adsorbate's atoms vibrate harmonically on a rigid slab, with imaginary modes and those under 50 cm⁻¹ raised to that, which understates the entropy of what is loosely bound.", "°C": [200, 300, 400], "forward": {"rev-vdW-DF2_zero_point_change_to_the_top_eV": -0.14, "rev-vdW-DF2_prefactor_over_the_top_at_300_°C_per_s": "3.6e+11", "log10_rate_constant_per_s": {"rev-vdW-DF2": [-2.2, 0.2, 1.9], "r²SCAN+rVV10": [-2.0, 0.4, 2.0], "optB88-vdW": [-3.2, -0.6, 1.2], "RPBE": [-6.6, -3.4, -1.2], "range": [4.6, 3.8, 3.2], "range_without_RPBE": [1.2, 1.0, 0.8]}}, "backward": {"rev-vdW-DF2_zero_point_change_to_the_top_eV": -0.11, "rev-vdW-DF2_prefactor_over_the_top_at_300_°C_per_s": "7.7e+12", "log10_rate_constant_per_s": {"rev-vdW-DF2": [7.0, 8.0, 8.8], "r²SCAN+rVV10": [5.8, 7.1, 7.9], "optB88-vdW": [7.7, 8.6, 9.3], "RPBE": [8.8, 9.6, 10.1], "range": [3.0, 2.5, 2.2], "range_without_RPBE": [1.9, 1.5, 1.4]}}}, "in_rev-vdW-DF2": {"apart": {"CNC(CH3)NC*": "C to 3 Ru (×2)", "O*": "O to 3 Ru", "CNC(CH2)NC*": "C to 3 Ru (×2); N to 1 Ru (×2); C to 1 Ru", "OH*": "O to 3 Ru"}, "along_the_path": {"before": {"eV_against_the_top_on_the_structures_mesh": -1.35, "parting_C4–H7_Å": 1.1, "forming_H7–O10_Å": 2.7, "bonded": "C to 3 Ru (×2); N to 1 Ru (×2); O to 3 Ru"}, "top": {"eV_against_the_top_on_the_structures_mesh": 0.0, "parting_C4–H7_Å": 1.51, "forming_H7–O10_Å": 1.17, "bonded": "C to 3 Ru (×2); N to 1 Ru (×2); O to 3 Ru"}, "after": {"eV_against_the_top_on_the_structures_mesh": -0.3, "parting_C4–H7_Å": 3.1, "forming_H7–O10_Å": 0.98, "bonded": "C to 3 Ru (×2); N to 1 Ru (×2); O to 3 Ru"}}, "at_the_top": {"bonds_to_the_slab_Å": {"C1–Ru(s)": [1.99, 2.02, 2.12], "N2–Ru(s)": [2.27], "N8–Ru(s)": [2.25], "C9–Ru(s)": [2.01, 2.06, 2.08], "O10–Ru(s)": [2.05, 2.12, 2.37]}, "own_bonds_Å": {"C1–N2": 1.32, "N2–C3": 1.39, "C3–C4": 1.4, "C3–N8": 1.41, "N8–C9": 1.33, "H7–O10": 1.17}, "bader_charge_e": -1.77, "bader_charges_e": {"C1": 0.12, "N2": -1.11, "C3": 0.74, "C4": -0.12, "N8": -1.07, "C9": 0.09, "O10": -0.97}, "work_function_eV": {"clean": 5.3, "with_it": 5.14}, "d_band_centre_of_the_bonded_atoms_when_clean_eV": -1.46, "largest_move_of_a_slab_atom_Å": 0.13, "wavenumbers_cm-1": "1219i 142 162 255 261 276 303 307 411 445 479 493 501 516 594 632 640 715 809 912 917 1144 1155 1211 1236 1323 1359 1480 3035 3137", "structure_Å": "C1 0.00 0.00 1.32; N2 -0.86 -0.54 2.17; C3 -0.80 -1.87 2.58; C4 -1.88 -2.33 3.35; H5 -2.38 -1.58 3.97; H6 -1.81 -3.35 3.74; H7 -3.04 -2.33 2.39; N8 0.24 -2.73 2.18; C9 1.21 -2.35 1.34; O10 -3.83 -2.32 1.53; Ru(s) 1.37 -0.78 0.10; Ru(s) -0.04 1.60 0.09; Ru(s) -1.45 -0.80 -0.01; Ru(s) -0.12 -3.23 0.02; Ru(s) 2.65 -3.19 0.13; Ru(s) -5.48 -3.15 0.04; Ru(s) -2.78 -3.17 -0.02; Ru(s) -4.11 -0.83 0.06"}}, "run_times": ["a search for a fragment's poses with the learned potential PET-MAD (73 atoms): 248 s on 16 vCPUs (AMD EPYC).", "a search for a step's saddles with the learned potential PET-MAD (74 atoms): 420 s on 16 vCPUs (AMD EPYC).", "rev-vdW-DF2 search for a saddle and its ends in our DFT code, with the learned potential PET-MAD choosing the steps, 2 runs (74 atoms): 558 to 645 s each on 16 vCPUs (AMD EPYC, Intel Xeon).", "rev-vdW-DF2 relaxation of a slab in our DFT code (64 atoms): 29 s on 16 vCPUs (AMD EPYC).", "rev-vdW-DF2 single point on a slab in our DFT code, with a search for lower electronic states, 3 runs (64 to 74 atoms): 18 to 319 s each on 16 vCPUs (AMD EPYC).", "r²SCAN+rVV10 single point on a slab in our DFT code, with a search for lower electronic states, 2 runs (64 to 74 atoms): 115 to 152 s each on 16 vCPUs (AMD EPYC).", "optB88-vdW single point on a slab in our DFT code, with a search for lower electronic states, 2 runs (64 to 74 atoms): 35 to 46 s each on 16 vCPUs (AMD EPYC).", "RPBE single point on a slab in our DFT code, with a search for lower electronic states, 2 runs (64 to 74 atoms): 31 to 44 s each on 16 vCPUs (AMD EPYC).", "searches for saddles and their ends with a learned potential, and not DFT (74 atoms): 17 s on one shared H100.", "rev-vdW-DF2 force constants of an adsorbate by finite differences in our DFT code, 2 runs (74 atoms): 398 to 482 s each on 16 vCPUs (AMD EPYC)."]}